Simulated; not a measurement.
{"title": "NH₃(g) → NH₂* + H*, at neighbouring atoms of two dimers in one row (bare Si and bare Si) on otherwise H-covered Si(001)-2×1", "sort": "dissociative adsorption", "process": "epitaxy on Si from the vapour, or its doping, pretreatment or contamination", "equation": "NH₃(g) → NH₂* + H*", "surface": "H-covered Si(001)-2×1: rows of dimers, eight to a cell. Each dangling bond bears H, except at the reacting site. The site is neighbouring atoms of two dimers in one row (Si and Si), which are bare. What it costs to uncover a site isn't counted. In the equation, * marks a group on the surface.", "molecules": ["ammonia"], "series": [{"series": "dissociative adsorption, as the cover of the other sites changes (reaction: NH₃(g) → NH₂* + H*; crystal: Si; face: (001)-2×1; at neighbouring atoms of two dimers in one row (bare Si and bare Si))", "what_changes": "the cover of the other sites", "here": "H"}, {"series": "dissociative adsorption, as the site changes (reaction: NH₃(g) → NH₂* + H*; crystal: Si; face: (001)-2×1; cover of the other sites: H)", "what_changes": "the site", "here": "at neighbouring atoms of two dimers in one row (bare Si and bare Si)"}, {"series": "dissociative adsorption, as the reaction changes (crystal: Si; face: (001)-2×1; cover of the other sites: H; at neighbouring atoms of two dimers in one row (bare Si and bare Si))", "what_changes": "the reaction", "here": "NH₃(g) → NH₂* + H*"}], "method": {"slab": "The slab has 7 atomic layers, and was built at the bulk's r²SCAN+rVV10 lattice constants. Its lowest two layers are held, as is the underside's ending of H. The top's reconstruction and cover were chosen, and weren't tested against others. For this record DFT relaxed all but the 64 held atoms of the slab's 158 (Si₁₁₂H₄₆), in a periodic cell of 15.37 by 15.37 Å at 90° (2.36 nm²) that is 25 Å high.", "dft": "Plane-wave PAW DFT in our DFT code, with a cutoff of 510 eV (around which the plane waves fade out), the single k-point (0.25, 0.25), Gaussian smearing of 0.02 eV and a dipole correction. Each gas is one molecule in a box, at the same cutoff. Structures were converged on r²SCAN+rVV10's own forces, to 0.03 eV/Å unless a doubt says otherwise, by our optimiser, in which a learned potential only chooses the next point. Each energy is then a single point with a search for lower electronic states, magnetic ones included. The values in HSE06-D3(BJ), rev-vdW-DF2, RPBE and ωB97M-V are such single points on r²SCAN+rVV10's structures, and not those methods' own minima or saddles. RPBE has no dispersion term, so can put a state that dispersion binds, as it does a large adsorbed molecule, far too high.", "search": "Paths were searched with the potential PET-MAD (PET-MAD-S 1.6, learned from r²SCAN without spin), with D3(BJ) added. From 2 choices of reacting atoms it relaxed 96 poses with the bonds half made, tried to climb from 2 of them to saddles, and drove the bonds from 10 other starts, and found 12 paths, repeats included. One of the lowest paths was then tried in DFT. Each saddle has a negative curvature in DFT, and was followed down on both sides. A lower path, or another reaction altogether, may exist. Any barrier between the gas and the path's start wasn't searched for in DFT.", "zero_point_terms": "They are harmonic, from the vibrations of 13 atoms at and around the reacting bonds, with all the others held. Each is for r²SCAN+rVV10's own states, and needn't suit a method whose value is between others."}, "known_errors": ["This sort of step missed our check against measurements. Against 3 measured activation energies of hydrides' and HCl's sticking on Si(001) and Ge(001), with zero-point terms added and the lowest of our mechanisms for each, r²SCAN+rVV10 was off by 0.33 eV on average (98% of their mean size), and too low in each. On the same structures the error was 0.26 eV (77%) in HSE06-D3(BJ), 0.21 eV (62%) in rev-vdW-DF2, 0.19 eV (57%) in RPBE. An apparent activation energy of sticking is only a rough measure of the saddle's energy from the gas.", "In 94 random steps of this kind, a second search with two to four times the tries found a path more than 0.1 eV lower, or one with no barrier, in 6, where barriers averaged 1.0 eV. Six slower ones hadn't ended, and neither search can find a mechanism that wasn't among its routes.", "On our structures, mostly of non-metals, VASP's single points repeated 133 of r²SCAN+rVV10's barriers to 0.008 eV on average (1% of their mean size), and 159 reaction energies to 0.012 eV (1%). A finer k-mesh moved such values by under 0.01 eV on average (under 1%), and by 0.17 eV at most.", "Energies are electronic ones, extrapolated to no smearing, with no zero-point, thermal or entropy terms and no spin–orbit coupling. They hold for this slab and coverage, and the slab's size wasn't varied for this case."], "reacting_bonds": {"site_and_mechanism": "NH₂ goes to a surface Si atom and H to the other", "bonds_to_form": ["N159–Si11", "H160–Si15"], "bonds_to_break": ["N159–H160"]}, "outcome": "One saddle was found on the path.", "values": [{"quantity": "barrier", "definition": "The energy of the saddle less that of the path's start.", "eV": {"r²SCAN+rVV10": 0.39, "HSE06-D3(BJ)": 0.5, "rev-vdW-DF2": 0.39, "RPBE": 0.42, "ωB97M-V": 0.62}, "agreement": "The slab's 4 methods with dispersion span 0.23 eV, or 59% of r²SCAN+rVV10's value.", "zero_point_term_to_add_eV": {"r²SCAN+rVV10": -0.18}}, {"quantity": "saddle's energy from the gas", "definition": "The energy of the saddle less that of the reactants apart. It's negative where the saddle lies below the gas's level.", "eV": {"r²SCAN+rVV10": -0.94, "HSE06-D3(BJ)": -0.89, "rev-vdW-DF2": -1.02, "RPBE": -0.59, "ωB97M-V": -1.03}, "agreement": "The slab's 4 methods with dispersion agree on the sign, and span 0.14 eV, or 15% of r²SCAN+rVV10's value. RPBE, without dispersion, has the same sign as r²SCAN+rVV10.", "zero_point_term_to_add_eV": {"r²SCAN+rVV10": -0.05}}, {"quantity": "reverse barrier", "definition": "The energy of the saddle less that of the path's end.", "eV": {"r²SCAN+rVV10": 1.58, "HSE06-D3(BJ)": 1.57, "rev-vdW-DF2": 1.44, "RPBE": 1.49, "ωB97M-V": 1.86}, "agreement": "The slab's 4 methods with dispersion span 0.42 eV, or 27% of r²SCAN+rVV10's value.", "zero_point_term_to_add_eV": {"r²SCAN+rVV10": -0.03}}, {"quantity": "adsorption energy", "definition": "The energy of the path's start less that of the reactants apart. It's negative where the gas binds. In that state Si11–N159 formed already, though none of the step's bonds has parted. Only places near the reacting sites were searched.", "eV": {"r²SCAN+rVV10": -1.33, "HSE06-D3(BJ)": -1.39, "rev-vdW-DF2": -1.41, "RPBE": -1.01, "ωB97M-V": -1.65}, "agreement": "The slab's 4 methods with dispersion agree on the sign, and span 0.32 eV, or 24% of r²SCAN+rVV10's value. RPBE, without dispersion, has the same sign as r²SCAN+rVV10.", "zero_point_term_to_add_eV": {"r²SCAN+rVV10": 0.13}}, {"quantity": "reaction energy", "definition": "The energy of the path's end less that of the reactants apart. It's negative where the step releases energy. The product is the minimum in which this path ends, and may not be the lowest.", "eV": {"r²SCAN+rVV10": -2.51, "HSE06-D3(BJ)": -2.47, "rev-vdW-DF2": -2.46, "RPBE": -2.08, "ωB97M-V": -2.88}, "agreement": "The slab's 4 methods with dispersion agree on the sign, and span 0.42 eV, or 17% of r²SCAN+rVV10's value. RPBE, without dispersion, has the same sign as r²SCAN+rVV10.", "zero_point_term_to_add_eV": {"r²SCAN+rVV10": -0.02}}], "rate_constants": {"about": "log₁₀ of rates in s⁻¹ over one saddle at one site, by harmonic transition-state theory. Each takes its method's energies, and r²SCAN+rVV10's quantum vibrations of the atoms that the zero-point terms cover, with those under 50 cm⁻¹ raised to that. The spread is that of the methods with dispersion. It isn't the whole error, since tunnelling, other paths, anharmonic motion and the other atoms' entropy are left out. None is given where a barrier is too low for the theory, or from a molecule that the method binds by under 3kT. They haven't been checked against measurements, and aren't rates of growth or etching.", "tables": [{"of": "From the path's start over the saddle. The molecule can desorb instead, so this doesn't rank gases by how readily they react.", "rates": [{"celsius": 400, "log10_per_second": {"r²SCAN+rVV10": 10.8, "HSE06-D3(BJ)": 10.0, "rev-vdW-DF2": 10.8, "RPBE": 10.6, "ωB97M-V": 9.1}, "spread_in_decades": 1.7}, {"celsius": 600, "log10_per_second": {"r²SCAN+rVV10": 11.2, "HSE06-D3(BJ)": 10.6, "rev-vdW-DF2": 11.3, "RPBE": 11.1, "ωB97M-V": 9.9}, "spread_in_decades": 1.4}, {"celsius": 800, "log10_per_second": {"r²SCAN+rVV10": 11.5, "HSE06-D3(BJ)": 11.0, "rev-vdW-DF2": 11.5, "RPBE": 11.4, "ωB97M-V": 10.4}, "spread_in_decades": 1.1}, {"celsius": 1000, "log10_per_second": {"r²SCAN+rVV10": 11.7, "HSE06-D3(BJ)": 11.3, "rev-vdW-DF2": 11.7, "RPBE": 11.6, "ωB97M-V": 10.8}, "spread_in_decades": 0.9}]}, {"of": "Backwards from the path's end over the saddle.", "rates": [{"celsius": 400, "log10_per_second": {"r²SCAN+rVV10": 0.7, "HSE06-D3(BJ)": 0.7, "rev-vdW-DF2": 1.7, "RPBE": 1.3, "ωB97M-V": -1.4}, "spread_in_decades": 3.1}, {"celsius": 600, "log10_per_second": {"r²SCAN+rVV10": 3.3, "HSE06-D3(BJ)": 3.3, "rev-vdW-DF2": 4.1, "RPBE": 3.8, "ωB97M-V": 1.7}, "spread_in_decades": 2.4}, {"celsius": 800, "log10_per_second": {"r²SCAN+rVV10": 5.0, "HSE06-D3(BJ)": 5.0, "rev-vdW-DF2": 5.6, "RPBE": 5.4, "ωB97M-V": 3.7}, "spread_in_decades": 1.9}, {"celsius": 1000, "log10_per_second": {"r²SCAN+rVV10": 6.1, "HSE06-D3(BJ)": 6.1, "rev-vdW-DF2": 6.7, "RPBE": 6.4, "ωB97M-V": 5.0}, "spread_in_decades": 1.7}]}]}, "notes": ["HSE06-D3(BJ)'s values are less sure, since the program warned of the saddle (dispersion reference change)."], "states": {"about": "All of these are r²SCAN+rVV10's, unless a key names another method. An atom's number is its place in the cell, and a bonded neighbour is any atom within about 1.3 times the sum of the covalent radii, which at a saddle can be a mere contact. Energies count from the surface before the step, with any arriving gas far away. An imaginary wavenumber is from DFT's curvature along a direction that the optimiser's model gave, so its size is a lower limit. Stiff vibrations are the harmonic ones above 1300 cm⁻¹, of the atoms around the reacting bonds alone. Bader's charges are left out where their basins were doubtful, and on a slab with covalent bonds between like atoms, where their signs can mislead. Löwdin's are on another scale, and are too positive by the electrons that their orbitals miss, as their mean shows. Atoms' moments are Hirshfeld's. A slab's gap and edges are those of the whole thin slab at its k-points, surface states and underside included, so they aren't the material's own. Those points omit Γ, so they can overstate even the slab's gap, and serve only to compare states. Where a molecule has no bound empty level, its LUMO is a state of its box. The dipole is the whole cell's, and is positive where its positive end is on top.", "in_order": [{"state": "the surface before the step", "is": "a minimum", "stiff_vibrations_per_cm": [2157, 2160], "bonded_neighbours_Å": {"Si11": "Si27 2.34, Si23 2.34, Si12 2.40", "Si15": "Si31 2.34, Si27 2.34, Si16 2.40"}, "loewdin_charges_e": {"Si11": 0.03, "Si15": 0.02, "mean of all atoms": 0.04}, "moments_muB": {"cell": 0.0, "Si15": -0.57, "Si11": 0.57}, "gap_eV": {"r²SCAN+rVV10": 1.24, "HSE06-D3(BJ)": 1.55}, "band_edges_from_the_vacuum_eV": {"r²SCAN+rVV10": {"highest_filled": -5.13, "lowest_empty": -3.89}, "HSE06-D3(BJ)": {"highest_filled": -5.3, "lowest_empty": -3.74}}, "dipole_e_Å": 0.19}, {"state": "the arriving gas", "is": "a molecule of NH₃", "lengths_Å": {"N159–H160": 1.01}, "stiff_vibrations_per_cm": [1670, 1671, 3473, 3592, 3595], "bonded_neighbours_Å": {"N159": "H160 1.01, H161 1.01, H162 1.01", "H160": "N159 1.01"}, "loewdin_charges_e": {"N159": -0.82, "H160": 0.33, "mean of all atoms": 0.04}, "homo_lumo_gap_eV": {"r²SCAN+rVV10": 6.23, "HSE06-D3(BJ)": 6.76}}, {"state": "the path's start", "is": "a minimum", "energy_eV": -1.33, "lengths_Å": {"N159–Si11": 1.94, "H160–Si15": 2.82, "N159–H160": 1.03}, "stiff_vibrations_per_cm": [1330, 1618, 1635, 2122, 2129, 3177, 3450, 3524], "bonded_neighbours_Å": {"Si11": "N159 1.94, Si27 2.34, Si23 2.35, Si12 2.40", "Si15": "Si27 2.39, Si31 2.40, Si16 2.44", "N159": "H161 1.02, H162 1.02, H160 1.03, Si11 1.94", "H160": "N159 1.03"}, "loewdin_charges_e": {"Si11": 0.34, "Si15": -0.32, "N159": -0.62, "H160": 0.35, "mean of all atoms": 0.04}, "gap_eV": {"r²SCAN+rVV10": 1.47, "HSE06-D3(BJ)": 1.88}, "dipole_e_Å": 0.71}, {"state": "the saddle", "is": "a saddle", "energy_eV": -0.94, "lengths_Å": {"N159–Si11": 1.84, "H160–Si15": 1.85, "N159–H160": 1.39}, "angles_deg": {"H160–N159–Si11": 103, "N159–H160–Si15": 150}, "imaginary_wavenumber_per_cm": 1274, "stiff_vibrations_per_cm": [1566, 2132, 2138, 3454, 3545], "bonded_neighbours_Å": {"Si11": "N159 1.84, Si27 2.34, Si23 2.38, Si12 2.40", "Si15": "H160 1.85, Si27 2.36, Si31 2.41, Si16 2.42", "N159": "H161 1.02, H162 1.02, Si11 1.84", "H160": "Si15 1.85"}, "loewdin_charges_e": {"Si11": 0.4, "Si15": -0.17, "N159": -0.69, "H160": 0.15, "mean of all atoms": 0.04}, "gap_eV": {"r²SCAN+rVV10": 1.81, "HSE06-D3(BJ)": 2.25}, "dipole_e_Å": 0.57}, {"state": "the path's end", "is": "a minimum", "energy_eV": -2.51, "lengths_Å": {"N159–Si11": 1.73, "H160–Si15": 1.49, "N159–H160": 3.69}, "stiff_vibrations_per_cm": [1572, 2145, 2156, 2162, 3540, 3633], "bonded_neighbours_Å": {"Si11": "N159 1.73, Si27 2.36, Si23 2.37, Si12 2.41", "Si15": "H160 1.49, Si31 2.36, Si27 2.36, Si16 2.41", "N159": "H161 1.01, H162 1.01, Si11 1.73", "H160": "Si15 1.49"}, "loewdin_charges_e": {"Si11": 0.53, "Si15": 0.15, "N159": -0.86, "H160": -0.04, "mean of all atoms": 0.04}, "gap_eV": {"r²SCAN+rVV10": 1.96, "HSE06-D3(BJ)": 2.42}, "dipole_e_Å": 0.37}]}, "structures": {"about": "Positions in Å of the reacting groups and the atoms that hold them, with the vacuum along +z. The slab is periodic in its plane, so two bonded atoms may be printed a cell apart. The minima and saddles are r²SCAN+rVV10's.", "the path's start": "Si11 8.43 7.76 14.74; Si12 10.82 7.71 14.94; Si15 8.27 11.48 15.31; Si16 10.70 11.53 15.01; Si23 7.76 5.74 13.77; Si27 7.83 9.77 13.70; Si31 7.81 13.33 13.85; N159 7.74 8.06 16.54; H160 7.84 9.07 16.71; H161 8.23 7.54 17.27; H162 6.75 7.84 16.60", "the saddle": "Si11 8.42 7.85 14.86; Si12 10.82 7.73 14.95; Si15 8.34 11.37 15.15; Si16 10.75 11.49 14.99; Si23 7.76 5.80 13.85; Si27 7.86 9.70 13.55; Si31 7.79 13.34 13.88; N159 7.85 8.56 16.46; H160 7.95 9.93 16.26; H161 8.37 8.30 17.30; H162 6.86 8.42 16.66", "the path's end": "Si11 8.40 7.71 15.03; Si12 10.82 7.68 14.99; Si15 8.40 11.53 14.99; Si16 10.81 11.53 14.99; Si23 7.80 5.78 13.77; Si27 7.79 9.61 13.77; Si31 7.80 13.45 13.77; N159 7.87 7.86 16.66; H160 7.86 11.54 16.38; H161 8.23 7.22 17.36; H162 6.90 8.08 16.85"}, "run_times": ["relaxations with the learned potential PET-MAD and D3(BJ) (158 atoms): 51 s on 8 vCPUs (AMD EPYC).", "r²SCAN+rVV10 relaxation in our DFT code, with the learned potential PET-MAD choosing the steps, 6 runs (158 to 162 atoms): 43 to 307 s each on 16 vCPUs (AMD EPYC, Intel Xeon).", "r²SCAN+rVV10 single point in our DFT code, with a search for lower electronic states, 9 runs (158 to 162 atoms): 197 to 361 s each on 16 vCPUs (AMD EPYC, Intel Xeon).", "search for the step's paths with the learned potential PET-MAD and D3(BJ) (162 atoms): 563 s on 16 vCPUs (Intel Xeon).", "r²SCAN+rVV10 relaxation of a molecule in our DFT code, with the learned potential PET-MAD choosing the steps (4 atoms): 12 s on 8 vCPUs (AMD EPYC).", "r²SCAN+rVV10 single point of a molecule in our DFT code, with a search for lower electronic states (4 atoms): 13 s on 8 vCPUs (AMD EPYC).", "r²SCAN+rVV10 search for saddles and their ends in our DFT code, with the learned potential PET-MAD choosing the steps (162 atoms): 1,046 s on 16 vCPUs (AMD EPYC).", "rev-vdW-DF2 single point of a molecule in our DFT code, with a search for lower electronic states (4 atoms): 10 s on 8 vCPUs (AMD EPYC).", "RPBE single point of a molecule in our DFT code, with a search for lower electronic states (4 atoms): 6 s on 8 vCPUs (AMD EPYC).", "HSE06-D3(BJ) single point of a molecule in our DFT code, with a search for lower electronic states (4 atoms): 11 s on 8 vCPUs (AMD EPYC).", "ωB97M-V single point of a molecule in our DFT code, with a search for lower electronic states (4 atoms): 32 s on 8 vCPUs (AMD EPYC).", "rev-vdW-DF2 single point in our DFT code, with a search for lower electronic states (158 atoms): 177 s on 16 vCPUs (AMD EPYC).", "RPBE single point in our DFT code, with a search for lower electronic states (158 atoms): 117 s on 16 vCPUs (AMD EPYC).", "HSE06-D3(BJ) single point in our DFT code, with a search for lower electronic states (158 atoms): 20 s on one H200.", "ωB97M-V single point in our DFT code, with a search for lower electronic states (158 atoms): 78 s on one H200.", "rev-vdW-DF2 single points on 3 structures in our DFT code, with a search for lower electronic states (162 atoms): 235 s on 16 vCPUs (AMD EPYC).", "RPBE single points on 3 structures in our DFT code, with a search for lower electronic states (162 atoms): 196 s on 16 vCPUs (AMD EPYC).", "HSE06-D3(BJ) single points on 3 structures in our DFT code, with a search for lower electronic states (162 atoms): 66 s on one H100.", "ωB97M-V single points on 3 structures in our DFT code, with a search for lower electronic states (162 atoms): 215 s on one H100.", "r²SCAN+rVV10 force constants by finite differences in our DFT code, 4 runs (158 to 162 atoms): 917 to 2,165 s each on 16 vCPUs (AMD EPYC, Intel Xeon).", "r²SCAN+rVV10 force constants by finite differences in our DFT code (4 atoms): 40 s on 8 vCPUs (AMD EPYC)."]}